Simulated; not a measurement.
{"formula": "La2HfFe9", "space_group": "R-3m", "property": "plasma frequency and Fermi velocity", "method": {"name": "r²SCAN", "program": "The DFT code and BoltzTraP2 26.3.1", "known_error": "In our tests on 28 metals, its plasma frequencies missed the measured ones by 13% in the median and were mostly too high, most of all in the magnets Fe and FeSn, at 1.7 and 2.6 times the measured."}, "notes": ["BoltzTraP2 interpolated the bands from 826 irreducible k-points. The sums over the Fermi surface are at 300 K, without spin–orbit coupling. The plasma frequency is Drude's, unscreened. All electrons are taken to have one mean free path λ, which isn't calculated. Correlations that make electrons heavier are left out.", "These are the figures of the magnetic order that is given, and can change much with that order.", "The remaining notes are on the crystal's structure and ground state.", "r²SCAN puts the magnetic metals Cr, Fe and Co too low in energy beside many of their compounds, so one that has been made can seem unstable, most of all where that element is among its competing phases.", "r²SCAN can give a metal moments that are too large, or that the real one lacks, and can choose the wrong order."], "values": {"plasma_frequency_eV": 3.19, "rms_fermi_velocity_1e5_m_per_s": 2.78, "resistivity_times_mean_free_path_1e-16_ohm_m2": 15.3, "lowest_plasma_frequency_eV": 3.02, "highest_plasma_frequency_eV": 3.27, "resistivity_times_mean_free_path_along_best_axis_1e-16_ohm_m2": 13.3, "resistivity_times_mean_free_path_along_worst_axis_1e-16_ohm_m2": 21.6, "spin_polarisation_of_current_percent": 9}, "structure": {"cell": {"a": 5.062, "c": 25.539}, "sites": [["La", "6c", 0, 0, 0.1397], ["Hf", "3a", 0, 0, 0], ["Fe", "3b", 0, 0, 0.5], ["Fe", "6c", 0, 0, 0.3328], ["Fe", "18h", 0.1648, 0.8352, 0.4104]], "relaxed_in": "r²SCAN", "starting_structure": "a guess, made by putting other elements into a known structure and scaling its cell"}, "ground_state": {"method": "r²SCAN", "program": "dft", "energy_above_hull_meV_per_atom": 195, "magnetic_order": "ferrimagnetic"}, "notes_on_the_results": {"notes": ["The plasma frequency is 3.27 eV in the ab plane and 3.02 along c, with a root mean square of 3.19.", "The resistivity times λ is 13.3 × 10⁻¹⁶ Ω m² in the ab plane and 21.6 along c, with a harmonic mean of 15.3.", "The mean plasma frequency is 2.36 eV for the majority spin and 2.15 eV for the minority spin, which add in squares. In these sums the two spins have 0.21 and 0.58 states per eV and atom, with root-mean-square velocities of 3.95 and 2.20 × 10⁵ m/s. With one relaxation time, the current's spin polarisation is 9%, in favour of the majority spin."]}, "run_times": {"this_property": ["r²SCAN single point with band energies, 9 runs (12 atoms, 500 k-points, spin-polarised): from 20 s (bands at 290 k-points) to 1.9 min (bands at 320 k-points) on 16 vCPUs, summing to 6.1 min.", "BoltzTraP2, band interpolation and Boltzmann transport, 4 runs (12 atoms, 18 bands): from 9 s (290 irreducible k-points) to 14 s (826 irreducible k-points) on 4 vCPUs (AMD EPYC), summing to 43 s.", "Together these used 1.7 vCPU-hours."]}}